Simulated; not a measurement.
{"formula": "K4ThMo4O16", "space_group": "I4_1/a", "property": "effective masses", "method": {"name": "r²SCAN without spin–orbit coupling or phonons, as the bare bands' conductivity masses, averaged over each edge's carriers at 300 K", "program": "The DFT code and BoltzTraP2 26.3.1"}, "notes": ["A carrier's mass is the harmonic mean over directions.", "The distance to the next band is the least at one k-point, among the states within 0.1 eV of the edge.", "A density-of-states mass gives the effective density of states at 300 K, and can lie under the conductivity mass where a band isn't parabolic.", "In reality an actinide's 5f bands are much changed by spin–orbit coupling and by correlation, which are left out, so the figures for any edge that is made of them are only a rough guide.", "Coordinates of k are in the reciprocal axes of the conventional cell.", "The remaining notes are on the crystal's structure and ground state.", "In a wide-gap oxide of Ti, V, Nb, Ta, Mo or W, the gap in r²SCAN is typically 0 to 15% below the measured edge of absorption, by our tests."], "caution": "Some of these results are doubtful; see the notes after them.", "values": {"electron_mass_mₑ": 2.8, "electron_masses_by_direction_mₑ": {"in the ab plane": 2.4, "along c": 3.9}, "electron_density_of_states_mass_mₑ": 2.5, "effective_density_of_conduction_states_at_300_K_per_cm3": 1e+20, "conduction_bottom_at": "Γ", "distance_to_the_next_conduction_band_eV": 0.09, "hole_mass_mₑ": 25, "hole_masses_by_direction_mₑ": {"in the ab plane": 22, "along c": 35}, "hole_density_of_states_mass_mₑ": 19, "effective_density_of_valence_states_at_300_K_per_cm3": 2e+21, "valence_top_at": "near k = (0.5, 0.01, 0)", "distance_to_the_next_valence_band_eV": 0.0}, "structure": {"origin_choice": 2, "cell": {"a": 11.659, "c": 13.061}, "sites": [["K", "16f", 0.097, 0.0121, 0.3563], ["Th", "4a", 0, 0.25, 0.125], ["Mo", "16f", 0.0904, 0.0712, 0.8846], ["O", "16f", 0.0344, 0.4033, 0.8161], ["O", "16f", 0.0705, 0.3572, 0.2682], ["O", "16f", 0.0899, 0.4275, 0.0632], ["O", "16f", 0.1588, 0.4565, 0.448]], "relaxed_in": "r²SCAN", "starting_structure": "a measured one from the Crystallography Open Database"}, "ground_state": {"method": "r²SCAN", "program": "dft", "energy_above_hull_meV_per_atom": 0, "magnetic_order": "none"}, "notes_on_the_results": {"notes": ["The valence band comes within 0.02 eV of its top at Γ too."], "on_the_method": {"known_error": "We have no test on bands as narrow as its holes', whose masses depend strongly on the functional, and whose real carriers often hop as small polarons."}}, "run_times": {"this_property": ["r²SCAN single point with band energies, 6 runs (50 atoms, 16 k-points): from 17 s (bands at 1 k-point) to 2.8 min (bands at 320 k-points) on 16 vCPUs, summing to 8.0 min.", "BoltzTraP2, band interpolation and Boltzmann transport (50 atoms, 38 bands, 194 irreducible k-points): 6 s on 4 vCPUs (AMD EPYC).", "Together these used 2.1 vCPU-hours."]}}